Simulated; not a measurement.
{"formula": "Ag8ZnAl4", "space_group": "C2/m", "property": "relaxed structure and formation energy", "method": {"name": "r²SCAN", "program": "dft", "known_error": "On alloys and other crystals with few anions or none in our tests, it missed measured formation enthalpies by 0.05 eV per atom and volumes by 1.5% on average. Its competing phases and elements may have used any of our builds. Put on one zero, their energies agreed within 0.13 meV per atom in nine of ten, but about one magnetic run in fifty ended in another state."}, "notes": ["A learned potential took the relaxation's first steps, and DFT finished it. No distortion of lower symmetry was looked for, except any that an order of spins or orbitals brings, so the crystal may be unstable against one.", "The hull is built from a list of measured and predicted phases of these elements, in the same method. Most of those were relaxed by a learned potential and then loosely by DFT, which in a few left the potential's cell as it was.", "In our tests the cohesive energies of 22 transition metals missed by 0.4 eV per atom on average, and a compound carries its elements' errors in proportion.", "The states at the Fermi level are averaged over about 0.1 eV.", "A label such as Ag1 counts that element's sites, in the structure's order.", "The formation energy is relative to fcc Ag, hcp Zn and fcc Al.", "Our list of phases has no other structure of this formula, so none was compared."], "structure": {"cell": {"a": 9.034, "b": 3.993, "c": 11.753, "beta": 93.45}, "sites": [["Ag", "4i", 0.0659, 0, 0.7742], ["Ag", "4i", 0.2411, 0, 0.3119], ["Ag", "4i", 0.3113, 0, 0.0738], ["Ag", "4i", 0.4502, 0, 0.6109], ["Zn", "2a", 0, 0, 0], ["Al", "4i", 0.1497, 0, 0.542], ["Al", "4i", 0.3794, 0, 0.8445]], "relaxed_in": "r²SCAN", "before_relaxation": {"source": "a calculated one from the Alexandria database", "space_group": "C2/m", "cell": {"a": 9.093, "b": 4.112, "c": 11.698, "beta": 92.9}, "sites": [["Ag", "4i", 0.0656, 0, 0.7738], ["Ag", "4i", 0.2422, 0, 0.3134], ["Ag", "4i", 0.3123, 0, 0.0734], ["Ag", "4i", 0.4485, 0, 0.6117], ["Zn", "2a", 0, 0, 0], ["Al", "4i", 0.1496, 0, 0.5422], ["Al", "4i", 0.379, 0, 0.8443]]}}, "values": {"formation_energy_eV_per_atom": -0.026, "energy_above_hull_meV_per_atom": 29, "cohesive_energy_eV_per_atom": 3.01, "band_gap_eV": 0.0, "states_at_fermi_level_per_eV_per_atom": 0.26, "unenhanced_sommerfeld_coefficient_mJ_per_K2_per_mol_of_atoms": 0.61, "density_g_per_cm3": 8.13, "volume_Å3_per_atom": 16.28, "magnetic_order": "none", "dimensions_of_bonding": 3, "is_polar": false, "nearest_neighbours_Å": {"Ag–Zn": 2.75, "Ag–Al": 2.77}, "neighbours": {"Ag1": "1 Zn at 2.75 Å, 4 Al (2 at 2.77, 1 at 2.88 and 1 at 2.90 Å) and 7 Ag at 2.86 to 2.92 Å [cuboctahedron]", "Ag2": "5 Al (2 at 2.78, 1 at 2.87 and 2 at 2.88 Å) and 7 Ag at 2.82 to 2.91 Å [cuboctahedron]", "Ag3": "3 Zn (2 at 2.80 and 1 at 2.89 Å), 4 Al (1 at 2.80, 2 at 2.84 and 1 at 2.90 Å) and 5 Ag (2 at 2.83, 2 at 2.86 and 1 at 2.91 Å) [cuboctahedron]", "Ag4": "6 Al at 2.79 to 2.86 Å and 6 Ag at 2.81 to 2.92 Å [cuboctahedron]", "Zn": "8 Ag (2 at 2.75, 4 at 2.80 and 2 at 2.89 Å) and 4 Al at 2.88 Å [cuboctahedron]", "Al1": "9 Ag at 2.78 to 2.88 Å and 3 Al (1 at 2.82 and 2 at 2.91 Å) [cuboctahedron]", "Al2": "10 Ag at 2.77 to 2.90 Å and 2 Zn at 2.88 Å [cuboctahedron]"}, "shortest_distances_of_other_pairs_Å": {"Zn–Zn": 3.99}, "lowest_mixture_of_other_formulas": [{"formula": "Ag3Al", "space_group": "R3", "share_of_atoms": 0.538, "formation_energy_eV_per_atom": -0.064, "structure_is_from": "the Materials Project"}, {"formula": "AgAl", "space_group": "Pmmn", "share_of_atoms": 0.346, "formation_energy_eV_per_atom": -0.043, "structure_is_from": "Alexandria"}, {"formula": "AgZn2", "space_group": "Fd-3m", "share_of_atoms": 0.115, "formation_energy_eV_per_atom": -0.048, "structure_is_by_analogy": true}], "energy_above_that_mixture_meV_per_atom": 29}, "notes_on_the_results": {"notes": ["No lower state came from starting with parallel spins."]}, "run_times": {"relaxation_and_ground_state": ["The learned potential PET-MAD, first guess at the structure, which DFT may not use (13 atoms): 11 s on 4 vCPUs (AMD EPYC).", "r²SCAN single point, 2 runs (13 atoms): 15 s (160 k-points, light settings) and 16 s (48 k-points, spin-polarised) on 4 vCPUs (AMD EPYC).", "r²SCAN single point, 3 runs (13 atoms): from 9 s to 10 s (both of those: 160 k-points, spin-polarised, light settings) on 16 vCPUs (AMD EPYC), summing to 28 s.", "r²SCAN relaxation, 2 runs (13 atoms, 6 steps): 15 s (200 k-points) and 26 s (432 k-points) on 16 vCPUs (AMD EPYC).", "r²SCAN single point with band energies (13 atoms, 240 k-points, bands at 318 k-points): 20 s on 16 vCPUs (AMD EPYC).", "Together these used 27 vCPU-minutes."]}}